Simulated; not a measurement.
{"series": "The ions of AsH₃₋ₙ(iPr)ₙ, in the gas", "what_changes": "the number of H ligands that iPr replaces, n", "about": "These values are gathered from the members' own records, and the series may have further members that aren't given here. A pair of members is compared in the methods that have both. The methods disagree on it if two put it in opposite orders, each by more than any stated margin, and it's otherwise too close to tell if one is within that margin. Signs are counted likewise. A percentage is null where the mean size is within the margin. Agreement between methods doesn't show that they're right.", "quantities": [{"quantity": "the vertical ionisation energy, in eV", "methods_and_checks": ["Single points in PySCF, in a triple-zeta basis with diffuse functions (quadruple zeta for CCSD(T)), on ωB97X-D3(BJ) structures, with a shared spin–orbit shift and, unless the value is vertical, zero-point energy. A member may never have been made. The check that follows covers only the members that are marked as within it. On 58 measured vertical ionisation energies of main-group molecules (all closed-shell, and mostly halides, hydrides and organics), ωB97M-V is off by a mean of 0.14 eV (1.3%), which passes the limit of 3% that was set beforehand, as do its trends."], "members": [{"member": "AsH3", "note": "It's within the check.", "ωB97M-V": 10.41, "PBE0-D3(BJ)": 10.4, "r²SCAN-D4": 10.43, "B2GP-PLYP-D3(BJ)": 10.38, "CCSD(T)": 10.41}, {"member": "AsH2(iPr)", "note": "It's within the check.", "ωB97M-V": 9.21, "PBE0-D3(BJ)": 9.12, "r²SCAN-D4": 9.08, "B2GP-PLYP-D3(BJ)": 9.19, "CCSD(T)": 9.29}, {"member": "As(iPr)3", "note": "It's within the check.", "ωB97M-V": 7.95, "PBE0-D3(BJ)": 7.81, "r²SCAN-D4": 7.8, "B2GP-PLYP-D3(BJ)": 7.92}], "agreement": {"margin": 0.05, "all methods": {"on_each_member's_sign": {"agree": 3, "disagree": 0}, "on_each_pair's_order": {"agree": 3, "disagree": 0}}, "PBE0-D3(BJ) against ωB97M-V": {"on_each_member's_sign": {"agree": 3, "disagree": 0}, "on_each_pair's_order": {"agree": 3, "disagree": 0}, "mean_difference": -0.08, "mean_absolute_difference_as_percent_of_the_mean_size": 0.9, "mean_absolute_difference_in_changes_between_members_as_percent_of_their_mean_size": 5.3}, "r²SCAN-D4 against ωB97M-V": {"on_each_member's_sign": {"agree": 3, "disagree": 0}, "on_each_pair's_order": {"agree": 3, "disagree": 0}, "mean_difference": -0.0867, "mean_absolute_difference_as_percent_of_the_mean_size": 1.1, "mean_absolute_difference_in_changes_between_members_as_percent_of_their_mean_size": 6.9}, "B2GP-PLYP-D3(BJ) against ωB97M-V": {"on_each_member's_sign": {"agree": 3, "disagree": 0}, "on_each_pair's_order": {"agree": 3, "disagree": 0}, "mean_difference": -0.0267, "mean_absolute_difference_as_percent_of_the_mean_size": 0.3, "mean_absolute_difference_in_changes_between_members_as_percent_of_their_mean_size": 0.4}, "CCSD(T) against ωB97M-V": {"on_each_member's_sign": {"agree": 2, "disagree": 0}, "on_each_pair's_order": {"agree": 1, "disagree": 0}, "mean_difference": 0.04, "mean_absolute_difference_as_percent_of_the_mean_size": 0.4, "mean_absolute_difference_in_changes_between_members_as_percent_of_their_mean_size": 6.7}}}, {"quantity": "the adiabatic ionisation energy, in eV", "methods_and_checks": ["Single points in PySCF, in a triple-zeta basis with diffuse functions (quadruple zeta for CCSD(T)), on ωB97X-D3(BJ) structures, with a shared spin–orbit shift and, unless the value is vertical, zero-point energy. A member may never have been made. Each ion has the lowest form that any start reached. Other isomers weren't searched for, and may lie lower. The check that follows covers only the members that are marked as within it. On 34 measured adiabatic ionisation energies of main-group molecules (mostly small hydrides, halides and alkyls, and none of Ga, In, Sn or Zn), ωB97M-V is off by a mean of 0.16 eV (1.6%), which passes the limit of 3% that was set beforehand, as do its trends."], "members": [{"member": "AsH3", "note": "It's within the check.", "ωB97M-V": 9.71, "PBE0-D3(BJ)": 9.7, "r²SCAN-D4": 9.72, "B2GP-PLYP-D3(BJ)": 9.65, "CCSD(T)": 9.7}, {"member": "AsH2(iPr)", "note": "It's within the check.", "ωB97M-V": 8.64, "PBE0-D3(BJ)": 8.54, "r²SCAN-D4": 8.54, "B2GP-PLYP-D3(BJ)": 8.59, "CCSD(T)": 8.69}, {"member": "As(iPr)3", "note": "It's within the check.", "ωB97M-V": 7.37, "PBE0-D3(BJ)": 7.21, "r²SCAN-D4": 7.22, "B2GP-PLYP-D3(BJ)": 7.31}], "agreement": {"margin": 0.05, "all methods": {"on_each_member's_sign": {"agree": 3, "disagree": 0}, "on_each_pair's_order": {"agree": 3, "disagree": 0}}, "PBE0-D3(BJ) against ωB97M-V": {"on_each_member's_sign": {"agree": 3, "disagree": 0}, "on_each_pair's_order": {"agree": 3, "disagree": 0}, "mean_difference": -0.09, "mean_absolute_difference_as_percent_of_the_mean_size": 1.0, "mean_absolute_difference_in_changes_between_members_as_percent_of_their_mean_size": 6.4}, "r²SCAN-D4 against ωB97M-V": {"on_each_member's_sign": {"agree": 3, "disagree": 0}, "on_each_pair's_order": {"agree": 3, "disagree": 0}, "mean_difference": -0.08, "mean_absolute_difference_as_percent_of_the_mean_size": 1.0, "mean_absolute_difference_in_changes_between_members_as_percent_of_their_mean_size": 6.8}, "B2GP-PLYP-D3(BJ) against ωB97M-V": {"on_each_member's_sign": {"agree": 3, "disagree": 0}, "on_each_pair's_order": {"agree": 3, "disagree": 0}, "mean_difference": -0.0567, "mean_absolute_difference_as_percent_of_the_mean_size": 0.7, "mean_absolute_difference_in_changes_between_members_as_percent_of_their_mean_size": 0.4}, "CCSD(T) against ωB97M-V": {"on_each_member's_sign": {"agree": 2, "disagree": 0}, "on_each_pair's_order": {"agree": 1, "disagree": 0}, "mean_difference": 0.02, "mean_absolute_difference_as_percent_of_the_mean_size": 0.3, "mean_absolute_difference_in_changes_between_members_as_percent_of_their_mean_size": 5.6}}}, {"quantity": "the peak of the total cross section for ionisation by electrons, in Å²", "methods_and_checks": ["The binary-encounter-Bethe (BEB) model, on PySCF's Hartree–Fock orbitals with its threshold moved to DFT's ionisation energy, or on G₀W₀'s levels from ωB97X-D3(BJ). Both have core potentials beyond Ne. On 13 measured peak cross sections of main-group molecules (etchants, CO2 and halides of Si, Ga, Ge and Sn), BEB on Hartree–Fock's levels is off by a mean of 1.54 Å² (20.6%), and it misses the limits that were set beforehand (20% in values, 50% in their differences, and 85% of those with the right sign). On those 13, BEB on G₀W₀'s levels is off by 22.7%, and misses the limits too. On 7 more (alcohols, oxides of nitrogen and C2H2), which are too few to judge, the two are off by 12.5% and 20.6%, or 16.1% and 19.5% with a rough value for SiMe4."], "members": [{"member": "AsH3", "BEB on Hartree–Fock's levels": 5.26, "BEB on G₀W₀'s levels": 5.48}, {"member": "AsH2(iPr)", "BEB on Hartree–Fock's levels": 12.8, "BEB on G₀W₀'s levels": 14.0}, {"member": "As(iPr)3", "BEB on Hartree–Fock's levels": 28.3, "BEB on G₀W₀'s levels": 31.9}], "agreement": {"BEB on G₀W₀'s levels against BEB on Hartree–Fock's levels": {"on_each_member's_sign": {"agree": 3, "disagree": 0}, "on_each_pair's_order": {"agree": 3, "disagree": 0}, "mean_difference": 1.67, "mean_absolute_difference_as_percent_of_the_mean_size": 10.8, "mean_absolute_difference_in_changes_between_members_as_percent_of_their_mean_size": 14.7}}}, {"quantity": "the mean static electronic polarisability, in Å³", "methods_and_checks": ["ωB97M-V without its VV10 term, in PySCF, with all electrons in x2c-TZVPPall and diffuse functions. The polarisability is the electronic part alone, from the dipole in small static fields. The check that follows covers only the members that are marked as within it. On 16 measured polarisabilities (of hydrides, halides, three metallocenes and OsO4), ωB97M-V is off by a mean of 0.31 Å³ (3.6%), which passes the limit of 6% that was set beforehand, as do its trends."], "members": [{"member": "AsH3", "ωB97M-V": 5.28}, {"member": "AsH2(iPr)", "ωB97M-V": 10.8}, {"member": "As(iPr)3", "ωB97M-V": 21.8}]}]}